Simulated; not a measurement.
{"formula": "Sn6Te5Se", "space_group": "C2/m", "property": "relaxed structure and formation energy", "method": {"name": "r²SCAN+rVV10", "program": "our DFT code", "known_error": "On compounds with a large volume per atom in our tests, it missed measured formation enthalpies by 0.06 eV per atom and volumes by 1.7% on average. Its competing phases and elements may have used any of our builds. Put on one zero, their energies agreed within 0.13 meV per atom in nine of ten, but about one magnetic run in fifty ended in another state."}, "notes": ["A learned potential took the relaxation's first steps, and DFT finished it. No distortion of lower symmetry was looked for, except any that an order of spins or orbitals brings, so the crystal may be unstable against one.", "The values with spin–orbit coupling rest on a further run, with no atom moved. All the others leave it out. In our tests on six compounds, our DFT code and VASP differed by 0.01 eV per atom on average in the coupling's effect on the formation energy.", "The hull is built from a list of measured and predicted phases of these elements, in the same method. Most of those were relaxed by a learned potential and then loosely by DFT, which in a few left the potential's cell as it was.", "A label such as Sn1 counts that element's sites, in the structure's order.", "The formation energy is relative to grey Sn, trigonal Te and trigonal Se.", "Our list of phases has no other structure of this formula, so none was compared.", "Its two gaps alone don't show whether spin–orbit coupling has inverted the bands."], "caution": "Some of these results are doubtful; see the notes after them.", "structure": {"cell": {"a": 7.679, "b": 13.32, "c": 7.684, "beta": 109.54}, "sites": [["Sn", "4i", 0.2588, 0, 0.7448], ["Sn", "8j", 0.2429, 0.3384, 0.7441], ["Te", "2a", 0, 0, 0], ["Te", "4g", 0, 0.3278, 0], ["Te", "4h", 0, 0.1654, 0.5], ["Se", "2d", 0, 0.5, 0.5]], "relaxed_in": "r²SCAN+rVV10", "before_relaxation": {"source": "a calculated one from the Alexandria database", "space_group": "C2/m", "cell": {"a": 7.766, "b": 13.459, "c": 7.77, "beta": 109.52}, "sites": [["Sn", "4i", 0.2592, 0, 0.7452], ["Sn", "8j", 0.2428, 0.3384, 0.7439], ["Te", "2a", 0, 0, 0], ["Te", "4g", 0, 0.3281, 0], ["Te", "4h", 0, 0.1655, 0.5], ["Se", "2d", 0, 0.5, 0.5]]}}, "values": {"formation_energy_eV_per_atom": -0.301, "energy_above_hull_meV_per_atom": 15, "cohesive_energy_eV_per_atom": 3.3, "band_gap_eV": 0.0, "states_at_fermi_level_per_eV_per_atom": 0.006, "unenhanced_sommerfeld_coefficient_mJ_per_K2_per_mol_of_atoms": 0.014, "density_g_per_cm3": 6.41, "volume_Å3_per_atom": 30.86, "magnetic_order": "none", "formation_energy_with_spin_orbit_eV_per_atom": -0.289, "band_gap_with_spin_orbit_eV": 0.08, "dimensions_of_bonding": 3, "is_polar": false, "nearest_neighbours_Å": {"Sn–Se": 3.05, "Sn–Te": 3.13}, "neighbours": {"Sn1": "1 Se at 3.05 Å and 5 Te (2 at 3.14, 2 at 3.18 and 1 at 3.23 Å) [SnSeTe₅ octahedron]", "Sn2": "1 Se at 3.05 Å and 5 Te at 3.13 to 3.17 Å [SnSeTe₅ octahedron]", "Te1": "6 Sn (4 at 3.13 and 2 at 3.23 Å)", "Te2": "6 Sn (2 at 3.13, 2 at 3.17 and 2 at 3.18 Å)", "Te3": "6 Sn (2 at 3.14, 2 at 3.15 and 2 at 3.16 Å)", "Se": "6 Sn at 3.05 Å"}, "lowest_mixture_of_other_formulas": [{"formula": "SnTe", "space_group": "Fm-3m", "share_of_atoms": 0.833, "formation_energy_eV_per_atom": -0.283, "structure_is_from": "the Materials Project"}, {"formula": "SnSe", "space_group": "Pnma", "share_of_atoms": 0.167, "formation_energy_eV_per_atom": -0.478, "structure_is_from": "the Materials Project"}], "energy_above_that_mixture_meV_per_atom": 15}, "notes_on_the_results": {"notes": ["The states at the Fermi level are averaged over about 0.1 eV. The mesh of k-points doesn't resolve so few, so they and the Sommerfeld coefficient are only rough.", "Through its 5 Te and 1 Se, each Sn shares edges with 12 Sn, and corners with 6 Sn (Sn–Se/Te–Sn 175 to 180°).", "The relaxed crystal is itself among the listed phases, one from Alexandria.", "No moments survive from a start with parallel spins.", "It has no gap, as the valence and conduction bands overlap, by at least 0.04 eV.", "Its bands, in r²SCAN+rVV10, touch or overlap only slightly, and that functional can close a real gap."]}, "run_times": {"relaxation_and_ground_state": ["The learned potential PET-MAD, first guess at the structure, which DFT may not use (12 atoms): 11 s on 4 vCPUs (AMD EPYC).", "Our DFT code, r²SCAN+rVV10 single point (12 atoms, 3×3×3 k-mesh, spin-polarised): 22 s on 4 vCPUs (AMD EPYC).", "Our DFT code, r²SCAN+rVV10 single point, 2 runs (12 atoms, 100 k-points, light settings): 6 s and 9 s (spin-polarised) on 16 vCPUs (AMD EPYC).", "Our DFT code, r²SCAN+rVV10 relaxation, 2 runs (12 atoms): 25 s (294 k-points, 2 steps) and 27 s (108 k-points, 6 steps) on 16 vCPUs (AMD EPYC).", "Our DFT code, r²SCAN+rVV10 single point with band energies, 3 runs (12 atoms, 5×5×5 k-mesh): from 11 s (bands at 49 k-points) to 22 s (bands at 189 k-points) on 16 vCPUs (AMD EPYC), summing to 47 s.", "Our DFT code, r²SCAN+rVV10 single point with density of states (12 atoms, 4×4×4 k-mesh, 8×8×8 k-mesh for the density of states): 23 s on 16 vCPUs (AMD EPYC).", "Our DFT code, r²SCAN+rVV10+SOC single point with density of states (12 atoms, 4×4×4 k-mesh, 8×8×8 k-mesh for the density of states): 7.8 min on 16 vCPUs (AMD EPYC).", "Our DFT code, r²SCAN+rVV10+SOC single point with band energies, 2 runs (12 atoms, 4×4×4 k-mesh): 27 s (bands at 10 k-points) and 31 s (with a search for the band edges over many further k-points) on 16 vCPUs (AMD EPYC).", "Together these used 3.0 vCPU-hours."]}}